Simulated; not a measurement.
{"formula": "SrO2", "space_group": "Pnma", "property": "Seebeck coefficient against doping and temperature", "of": {"carriers": "holes"}, "method": {"name": "Boltzmann equation at a constant relaxation time, on HSE06's bands with spin–orbit coupling, as our own script fitted them to its levels and r²SCAN's", "program": "The DFT code and BoltzTraP2 26.3.1", "known_error": "In our only tests with gaps over 1 eV in r²SCAN, on three oxides and TiCoSb, whose gaps reach 2.2 eV, it fell short of all 14 measured coefficients, typically by a third."}, "notes": ["BoltzTraP2 interpolated the bands from 365 k-points that symmetry leaves distinct, and misses further points near the edges by about 3 meV.", "Each mass is that of one parabolic band with as many holes and the same conductivity or Seebeck coefficient.", "The values without an axis are for grains of all orientations side by side.", "While one sign of carrier conducts, the coefficient depends on how the relaxation time changes with energy, and not on its length. The second set of values has scattering in proportion to the density of states, which in doped crystals missed measurements by more, nearly always falling short, and sometimes had the wrong sign.", "Doping only moves the Fermi level in the static crystal's bands, which is crude at 10²¹ per cm³. Phonon drag and polarons are left out, and whether the crystal can be so doped or so heated isn't calculated.", "The remaining notes are on the crystal's structure and ground state.", "The crystal's structure is within 0.1 Å of space group Immm.", "The gap in r²SCAN is typically 20 to 30% too narrow, by our tests."], "caution": "Some of these results are doubtful; see the notes after them.", "structure": {"cell": {"a": 8.462, "b": 4.895, "c": 4.402}, "sites": [["Sr", "4c", 0.125, 0.25, 0.2428], ["O", "4c", 0.3706, 0.25, 0.5742], ["O", "4c", 0.3797, 0.25, 0.9137]], "relaxed_in": "r²SCAN", "starting_structure": "a calculated one from the Alexandria database"}, "values": {"net_doping_per_cm3": [1e+18, 1e+19, 1e+20, 1e+21], "seebeck_coefficient_microvolt_per_K": {"300 K": [650, 453, 266, 139], "600 K": [794, 596, 400, 220], "900 K": [851, 652, 455, 262]}, "seebeck_coefficient_with_scattering_by_density_of_states_microvolt_per_K": {"300 K": [559, 362, 171, 34], "600 K": [680, 482, 287, 120], "900 K": [760, 562, 365, 183]}, "seebeck_coefficient_by_axis_microvolt_per_K": {"a": {"300 K": [654, 457, 269, 138], "600 K": [793, 595, 399, 218], "900 K": [850, 651, 454, 261]}, "b": {"300 K": [619, 422, 232, 99], "600 K": [755, 557, 362, 190], "900 K": [833, 635, 438, 252]}, "c": {"300 K": [663, 466, 280, 154], "600 K": [808, 610, 414, 230], "900 K": [856, 658, 460, 265]}}, "conductivity_over_relaxation_time_1e18_per_ohm_m_s": {"300 K": [0.018, 0.18, 1.8, 15], "600 K": [0.014, 0.14, 1.4, 13], "900 K": [0.012, 0.12, 1.2, 11]}, "conductivity_over_relaxation_time_by_axis_1e18_per_ohm_m_s": {"a": {"300 K": [0.02, 0.2, 2.0, 17], "600 K": [0.016, 0.16, 1.6, 15], "900 K": [0.013, 0.13, 1.3, 13]}, "b": {"300 K": [0.011, 0.11, 1.1, 6.7], "600 K": [0.0064, 0.064, 0.62, 5.1], "900 K": [0.0046, 0.046, 0.46, 4.2]}, "c": {"300 K": [0.023, 0.23, 2.2, 21], "600 K": [0.02, 0.2, 2.0, 19], "900 K": [0.017, 0.17, 1.7, 17]}}, "fermi_level_below_the_valence_band_top_eV": {"300 K": [-0.13, -0.07, 0.0, 0.09], "600 K": [-0.33, -0.21, -0.09, 0.04], "900 K": [-0.56, -0.38, -0.21, -0.02]}, "conductivity_mass_in_electron_masses": {"300 K": [1.6, 1.6, 1.6, 1.9], "600 K": [2.0, 2.0, 2.0, 2.2], "900 K": [2.4, 2.4, 2.4, 2.5]}, "seebeck_mass_in_electron_masses": {"300 K": [3.4, 3.4, 3.6, 5.5], "600 K": [5.1, 5.1, 5.2, 5.7], "900 K": [5.3, 5.3, 5.3, 5.4]}, "highest_power_factor_over_relaxation_time_1e10_W_per_m_K2_s": {"300 K": 29, "600 K": 63, "900 K": 77}, "doping_at_that_power_factor_per_cm3": {"300 K": 1e+21, "600 K": 1e+21, "900 K": 1e+21}, "seebeck_coefficient_at_that_power_factor_microvolt_per_K": {"300 K": 139, "600 K": 220, "900 K": 262}, "gap_of_these_bands_eV": 4.25}, "ground_state": {"method": "r²SCAN", "program": "dft", "energy_above_hull_meV_per_atom": 23, "magnetic_order": "none"}, "notes_on_the_results": {"notes": ["The bands are r²SCAN's, corrected by a fit to HSE06's own levels at 50 k-points. Near the edges the fit misses a point that is left out of it by about 8 meV, on average.", "The bands have a gap of 4.25 eV, against a gap of 2.74 eV in r²SCAN with spin–orbit coupling.", "Within 0.3 eV of their top, the valence bands have maxima at the zone-boundary point k = (0, 0.5, 0) (one valley, shared by 2 bands) and at a point near k = (0, 0, 0.42) (2 valleys, 0.08 eV lower). Here k is in the reciprocal axes of the conventional cell. Near the valence band's top the fit misses one of HSE06's own levels by 27 meV, so a valley there may be only the fit's, and the holes' masses and coefficients may be well off. Valleys with a barrier of under 15 meV between them count as one.", "The highest power factor is sought among the dopings of 10¹⁷ to 10²¹ per cm³ that give the coefficient the carriers' own sign, and leave the Fermi level within 0.5 eV of the gap. At 300, 600 and 900 K it is still rising at one of those limits.", "The remaining notes are on the crystal's structure and ground state.", "The crystal's relaxation moved far from the starting structure.", "The crystal lies 23 meV per atom above another structure of this formula, one from OQMD in space group C2/c.", "Another structure of this formula, a measured one (COD 1010114) in space group I4/mmm, lies 13 meV per atom below the crystal."]}, "run_times": {"this_property": ["r²SCAN+SOC single point with band energies, 8 runs (12 atoms, 48 k-points): from 7 s (bands at 24 k-points) to 46 s (bands at 85 k-points) on 16 vCPUs (Intel Xeon), summing to 3.1 min.", "Gaussian-process model of a hybrid's correction to the bands, 3 runs: 1 to 2 s each on 4 vCPUs (AMD EPYC), summing to 5 s.", "HSE06+SOC single point with band energies, 2 runs (12 atoms, 24 k-points, light settings): 78 s (bands at 22 k-points) and 2.1 min (bands at 18 k-points) on 16 vCPUs (Intel Xeon).", "BoltzTraP2, band interpolation and Boltzmann transport (12 atoms, 12 bands, 365 irreducible k-points): 5 s on 4 vCPUs (AMD EPYC).", "BoltzTraP2, band interpolation and search for valleys (12 atoms, 12 bands, 365 irreducible k-points): 3 s on 4 vCPUs (AMD EPYC).", "Together these used 1.8 vCPU-hours."]}}